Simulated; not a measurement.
{"formula": "ZnH2Se2O8", "space_group": "P2_1/c", "property": "relaxed structure and formation energy", "method": {"name": "r²SCAN", "program": "dft", "known_error": "On oxides and halides in our tests, it missed measured formation enthalpies by 0.07 eV per atom and volumes by 1% on average. Its competing phases and elements may have used any of our builds. Put on one zero, their energies agreed within 0.13 meV per atom in nine of ten, but about one magnetic run in fifty ended in another state."}, "notes": ["The hull is built from a list of measured and predicted phases of these elements, in the same method. Most of those were relaxed by a learned potential and then loosely by DFT, which in a few left the potential's cell as it was.", "A label such as O1 counts that element's sites, in the structure's order.", "The formation energy is relative to hcp Zn, H₂ molecules, trigonal Se and O₂ molecules.", "Our list of phases has no other structure of this formula, so none was compared.", "The gap in r²SCAN is typically 20 to 30% too narrow, by our tests."], "values": {"formation_energy_eV_per_atom": -0.888, "energy_above_hull_meV_per_atom": 15, "cohesive_energy_eV_per_atom": 3.5, "band_gap_eV": 3.79, "gap_is_direct": true, "least_direct_gap_eV": 3.79, "density_g_per_cm3": 3.7, "volume_Å3_per_atom": 12.2, "magnetic_order": "none", "dimensions_of_bonding": 3, "is_polar": false, "nearest_neighbours_Å": {"H–O": 1.0, "Se–O": 1.62, "Zn–O": 2.06}, "neighbours": {"Zn": "6 O (4 at 2.06 and 2 at 2.12 Å) [ZnO₆ octahedron, angles 87 to 93°]", "H": "1 O at 1.00 Å, facing 1 O at 1.65 Å (O–H···O 162°)", "Se": "4 O at 1.62 to 1.72 Å [SeO₄ tetrahedron, angles 102 to 114°]", "O1, O3 and O4": "1 Se at 1.62 to 1.64 Å and 1 Zn at 2.06 to 2.12 Å (Se–O–Zn 131 to 135°)", "O2": "1 H at 1.00 Å and 1 Se at 1.72 Å"}, "lowest_mixture_of_other_formulas": [{"formula": "ZnSeO4·H2O", "space_group": "C2/c", "share_of_atoms": 0.692, "formation_energy_eV_per_atom": -1.066, "structure_is_from": "the Materials Project"}, {"formula": "SeO2", "space_group": "P4_2/mbc", "share_of_atoms": 0.231, "formation_energy_eV_per_atom": -0.705, "structure_is_from": "the Materials Project"}, {"formula": "O2", "space_group": "C2/m", "share_of_atoms": 0.077, "formation_energy_eV_per_atom": -0.028, "structure_is_from": "the Materials Project"}], "energy_above_that_mixture_meV_per_atom": 15}, "measured": ["Measured at an unlisted temperature: a = 5.052 Å, b = 8.684 Å, c = 8.276 Å and β = 119.08° (Morosov et al., Zeitschrift für anorganische und allgemeine Chemie 624, 135, 1998; COD 1541257). The relaxed volume is the same. In the measured cell, the relaxed fractional coordinates put every atom but H within 0.03 Å of its measured place, and every H within 0.18 Å. A measured place of H is often rough, above all where it was found with X-rays, which hardly see H and put it too near the atom that it is bonded to.", "Measured: volume 12.20 Å³/atom (diffraction)."], "structure": {"cell": {"a": 5.053, "b": 8.673, "c": 8.266, "beta": 118.89}, "sites": [["Zn", "2a", 0, 0, 0], ["H", "4e", 0.4277, 0.0092, 0.6429], ["Se", "4e", 0.3305, 0.6833, 0.2852], ["O", "4e", 0.0388, 0.6347, 0.3068], ["O", "4e", 0.3086, 0.5883, 0.0965], ["O", "4e", 0.3138, 0.6353, 0.7253], ["O", "4e", 0.3474, 0.1442, 0.0333]], "relaxed_in": "r²SCAN", "before_relaxation": {"source": "a measured one from the Crystallography Open Database", "space_group": "P2_1/c", "cell": {"a": 5.052, "b": 8.684, "c": 8.276, "beta": 119.08}, "sites": [["Zn", "2a", 0, 0, 0], ["H", "4e", 0.39, 0.002, 0.63], ["Se", "4e", 0.3279, 0.6834, 0.2834], ["O", "4e", 0.038, 0.6342, 0.3044], ["O", "4e", 0.3033, 0.5901, 0.0959], ["O", "4e", 0.3131, 0.6362, 0.7258], ["O", "4e", 0.3502, 0.1443, 0.036]]}}, "notes_on_the_results": {"notes": ["DFT reaches this structure both by itself and after a learned potential has taken the relaxation's first steps. No distortion of lower symmetry was looked for, except any that an order of spins or orbitals brings, so the crystal may be unstable against one.", "Through its 6 O, Zn shares corners with 6 Se. Through its 4 O, Se shares corners with 3 Zn.", "No moments survive from a start with parallel spins.", "The band gap is direct, at Γ."]}, "run_times": {"relaxation_and_ground_state": ["The learned potential PET-MAD, first guess at the structure, which DFT may not use (26 atoms): 16 s on 4 vCPUs (AMD EPYC).", "r²SCAN single point, 3 runs (26 atoms): from 8 s (36 k-points, spin-polarised) to 13 s (120 k-points) on 16 vCPUs (AMD EPYC), summing to 31 s.", "r²SCAN relaxation, 2 runs (26 atoms): 11 s (24 k-points, 7 steps) and 17 s (36 k-points, 8 steps) on 16 vCPUs (AMD EPYC).", "r²SCAN single point with band energies (26 atoms, 36 k-points, bands at 73 k-points): 16 s on 16 vCPUs (AMD EPYC).", "r²SCAN single point with band energies (26 atoms, 36 k-points, bands at 6 k-points): 14 s on 4 vCPUs (AMD EPYC).", "Together these used 22 vCPU-minutes."]}}